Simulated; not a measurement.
{"formula": "RbAm2SbS8", "space_group": "Cm", "property": "plasma frequency and Fermi velocity", "method": {"name": "r²SCAN+rVV10", "program": "The DFT code and BoltzTraP2 26.3.1", "known_error": "In our tests on 28 metals, its plasma frequencies missed the measured ones by 13% in the median and were mostly too high, most of all in the magnets Fe and FeSn, at 1.7 and 2.6 times the measured."}, "notes": ["BoltzTraP2 interpolated the bands from 528 irreducible k-points. The sums over the Fermi surface are at 300 K, without spin–orbit coupling. The plasma frequency is Drude's, unscreened. All electrons are taken to have one mean free path λ, which isn't calculated. Correlations that make electrons heavier are left out.", "In reality an actinide's 5f bands are much changed by spin–orbit coupling and by correlation, which are left out, so these figures are only a rough guide wherever those bands reach the Fermi level.", "These are the figures of the magnetic order that is given, and can change much with that order.", "The remaining notes are on the crystal's structure and ground state.", "Nearly all the compounds of Am from which the hull is built are copies of like elements' compounds, so a missing competing phase is likelier than usual.", "A partly filled 5f shell has several states in r²SCAN, and a calculation can end in one that is up to 0.1 eV per atom above the lowest, with another gap and another ranking of the magnetic orders. In our tests against measurement, r²SCAN bound trivalent americium too weakly, by about 0.8 eV for each Am atom, and tetravalent by 0.4. So it can make americium divalent where it really isn't.", "The ground state's moments on americium are the spins alone, without the orbital moments that spin–orbit coupling brings. In trivalent americium, the usual kind, the orbital moment cancels the spin, so americium may really have no moment.", "r²SCAN puts the filled 5f levels of americium too high and the empty ones too low, which can close a gap, and then makes its magnetic order unreliable.", "r²SCAN+rVV10 can give a metal moments that are too large, or that the real one lacks, and can choose the wrong order."], "caution": "The crystal's structure or ground state is in some doubt; see the notes after the results.", "values": {"plasma_frequency_eV": 0.68, "rms_fermi_velocity_1e5_m_per_s": 1.17, "resistivity_times_mean_free_path_1e-16_ohm_m2": 142, "lowest_plasma_frequency_eV": 0.35, "highest_plasma_frequency_eV": 0.84, "resistivity_times_mean_free_path_along_best_axis_1e-16_ohm_m2": 96.6, "resistivity_times_mean_free_path_along_worst_axis_1e-16_ohm_m2": 380, "spin_polarisation_of_current_percent": 100}, "structure": {"cell": {"a": 7.959, "b": 11.249, "c": 7.137, "beta": 106.75}, "sites": [["Rb", "2a", 0, 0, 0], ["Am", "4b", 0.1281, 0.2502, 0.5418], ["Sb", "2a", 0.455, 0, 0.8394], ["S", "2a", 0.159, 0, 0.6127], ["S", "2a", 0.6369, 0, 0.6179], ["S", "4b", 0.3053, 0.3553, 0.2894], ["S", "4b", 0.3154, 0.1749, 0.2842], ["S", "4b", 0.4469, 0.2344, 0.8126]], "relaxed_in": "r²SCAN+rVV10", "starting_structure": "a guess, made by putting other elements into another crystal's structure, with its cell estimated from like compounds, by learned potentials and a fit to DFT's volumes"}, "ground_state": {"method": "r²SCAN+rVV10", "program": "dft", "energy_above_hull_meV_per_atom": 58, "magnetic_order": "ferromagnetic", "kind_of_order_is_decided_in_this_method": false}, "notes_on_the_results": {"notes": ["The plasma frequency is 0.84 eV along b, 0.73 at 3° from a and 0.35 at 3° from the normal to the ab plane, with a root mean square of 0.68.", "The resistivity times λ is 96.6 × 10⁻¹⁶ Ω m² along b, 123 at 5° from a and 380 at 5° from the normal to the ab plane, with a harmonic mean of 142.", "The mean plasma frequency is 0.68 eV for the majority spin and 0.00 eV for the minority spin, which add in squares. In these sums the two spins have 0.33 and 0.00 states per eV and atom. With one relaxation time, the current's spin polarisation is 100%, in favour of the majority spin.", "The remaining notes are on the crystal's structure and ground state.", "One compound that might be among its lowest competing phases, Am₆Sb₆S₁₇ (structure by analogy, space group P2_12_12_1, with 116 atoms in its primitive cell), went uncalculated, so the energy above the hull may be too low.", "The magnetic order is undecided, since the lowest states are too close to rank with confidence."]}, "run_times": {"this_property": ["r²SCAN+rVV10 single point with band energies, 5 runs (12 atoms, 384 k-points, spin-polarised): from 84 s (bands at 72 k-points) to 9.9 min (bands at 528 k-points) on 16 vCPUs, summing to 30 min.", "BoltzTraP2, band interpolation and Boltzmann transport, 3 runs (12 atoms): from 3 s (7 bands, 72 irreducible k-points) to 4 s (8 bands, 528 irreducible k-points) on 4 vCPUs (Intel Xeon), summing to 11 s.", "Together these used 8.1 vCPU-hours."]}}